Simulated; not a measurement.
{"formula": "SrAu2", "space_group": "Imma", "property": "Bader charges", "method": {"name": "r²SCAN, with Bader's analysis of the density", "program": "our DFT code", "known_error": "In our tests on over 100 crystals, our DFT code's and VASP's mean charges of an element differed by 0.01 e in the median, and by about 0.3 e at most, in perchlorates, where our DFT code's match a calculation with all the electrons."}, "notes": ["A Bader charge is not an oxidation state: in a salt it's usually smaller, and in an alloy it also counts how the atoms share the space.", "Our own script averages the atoms' charges, and gives any maximum of the density on a bond between two like atoms of a non-metal or metalloid to those atoms.", "Electrons between the atoms, as in an electride, count as an atom's unless the density has a maximum there.", "The values leave out spin–orbit coupling."], "values": {"mean_charges_e": {"Sr": 1.45, "Au": -0.73}, "mean_basin_volumes_Å3": {"Sr": 18.8, "Au": 27.7}}, "structure": {"cell": {"a": 4.76, "b": 7.555, "c": 8.248}, "sites": [["Sr", "4e", 0, 0.25, 0.0363], ["Au", "8h", 0, 0.0416, 0.6638]], "relaxed_in": "r²SCAN", "starting_structure": "a measured one from the Crystallography Open Database"}, "ground_state": {"method": "r²SCAN", "program": "our DFT code", "energy_above_hull_meV_per_atom": 0, "magnetic_order": "none"}, "run_times": {"this_property": ["Our DFT code, r²SCAN single point with Bader charges (6 atoms, 576 k-points): 21 s on 4 vCPUs (Intel Xeon)."]}}